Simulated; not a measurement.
{"material": "amorphous SiO₂/largely crystalline HfO₂ with an oxide layer of 75% C and 25% Dy", "family": "dipole layers between amorphous silica and largely crystalline hafnia", "design": {"dopant": "Dy", "codopant": "C", "share": 75}, "added_cations_1e14_per_cm2": {"C": 5.44, "Dy": 1.81}, "method": "Learned potentials made this structure. NEP89 quenched the two films, and PET-MAD relaxed them, and then, with every mass set to 25 u, melted the middle of the stack at 5000 K, held it at 3200 K for 4.5 ps, cooled it to 1400 K in 9 ps and then to 100 K, and relaxed it. r²SCAN in our DFT code at 500 eV (PAW, Γ point, dipole correction) then relaxed it for up to 12 steps, towards 0.12 eV/Å. Atoms tagged 0 stayed where the potentials put them, and those tagged 2 moved as one body. The undoped stacks' and crystalline oxides' values were calculated beforehand in our DFT code, with the same PAW files. A threshold shift is the vacuum step of a blank, which is the same stack with a layer of HfO₂, less this stack's. The learned potential is poor for open 4f shells, so it melted Y in place of Dy, and only the DFT relaxation tells the two apart. There Dy is trivalent, with its 4f electrons held in the core, so their levels are left out of the gap. In trials with C alone, no chain of bonds joined the silica to the hafnia in 12 of 16 cells. The shift of such a cell is that of two separate faces with the oxide between them, and not of a bonded gate stack. About half of the carbon was free CO₂.", "check_against_measurements": "This method missed its check: for six elements, differences between mean shifts were 0.32 V off, where 0.25 was allowed and predicting no change gives 0.44. That supports a large change's direction, and not its size. The other quantities are unchecked. No measured shift was compared for C. Measured with Dy alone, in other stacks: about −0.25 V from a 1 nm cap, of which an unknown share reached the interface (Van Elshocht et al., Journal of Vacuum Science and Technology B 27, 209, 2009).", "limits": "There is no silicon channel, gate metal or fixed charge, and the layer was put at the interface by hand. The potentials have no explicit long-range electrostatics. PET-MAD's energies favour large dipoles more than r²SCAN's do, so it probably exaggerates differences between layers. The slab's free faces can set its gap. The melt's height is fixed by an assumed volume for each oxide, which the added thickness mostly repeats.", "note": "This is one small glass. Its step scatters from glass to glass by 0.6 to 1.2 V, depending on the layer, so only the mean of many is a prediction. A state's shares are as our DFT code divides it among the atoms, and another division would give other shares.", "caution": "Some of these results are doubtful; see the notes after them.", "zero_of_the_shifts": "The blank only adds HfO₂ to HfO₂, which should shift nothing, yet its vacuum step lies 0.26 ± 0.05 V from that of the stack with no layer, for an unknown cause. So the zero of these shifts is unsure by about that much, and those from the blank were mostly more negative than the measured ones.", "r2SCAN": {"vacuum_step_hafnia_less_silica_eV": -1.33, "slab_gap_eV": 4.23, "highest_filled_state_shares": {"Si": 0.0, "O": 0.95, "Hf": 0.05, "C": 0.0, "Dy": 0.0}, "lowest_empty_state_shares": {"Si": 0.0, "O": 0.38, "Hf": 0.62, "C": 0.0, "Dy": 0.0}, "threshold_shift_V": 0.063, "largest_force_left_eV_per_angstrom": 0.079, "dopants": {"C": {"effective_coordination_number": 2.61, "oxygen_bond_angstrom": 1.241, "share_of_its_oxygens_on_Si": 0.06, "share_of_its_oxygens_on_Hf": 0.44}, "Dy": {"effective_coordination_number": 4.98, "oxygen_bond_angstrom": 2.235, "share_of_its_oxygens_on_Si": 0.3, "share_of_its_oxygens_on_Hf": 0.2}}, "Si_O_Si_bridges": 46, "oxygens_on_one_Si": 4, "O_O_bonds": 0}, "structure_from_the_learned_potentials": {"cell_angstrom": [10.5, 10.5, 30.0], "elements": "Si O Si O O O O O O Si O O Si O O O Si O O O Si O O O Si O O O O O Si O Si Si Si Si Si Si O O O O O Si Si O O O Si O O Si O Si Si O O Si O Si O O O O Si O O O O O Si O O O O Hf O O O O Hf O O Hf O Hf Hf O O O O O Hf O Hf O Hf O Hf Hf Hf O Hf O Hf O Hf O Hf O O Hf O O Hf O Hf O O O O O O Hf Hf Hf Hf O O O O Hf O O O O O O O O O Hf O O O C C C O C O C O O O Dy Dy O C O O O O O O O O", "tags": "11010110011110111000000011111010111100011100100100101001100110111001000112222112122212121111211211121212221122211211221112111221122222221111221211111111111111111111111", "positions_angstrom": [[9.986, 1.956, 13.446], [8.621, 1.358, 12.879], [9.562, 9.841, 6.466], [0.097, 7.949, 11.974], [8.583, 8.67, 5.858], [10.485, 2.993, 12.304], [2.262, 1.867, 11.883], [3.155, 3.699, 8.021], [9.185, 4.072, 5.761], [3.213, 5.386, 11.446], [2.657, 0.229, 9.926], [0.406, 10.49, 11.243], [7.829, 8.056, 9.64], [2.905, 9.26, 7.754], [3.704, 8.387, 10.181], [5.866, 3.481, 9.933], [2.602, 9.22, 9.314], [1.441, 1.63, 7.457], [7.373, 2.01, 5.941], [2.531, 6.176, 7.471], [7.741, 3.559, 6.392], [5.068, 5.57, 7.751], [2.299, 7.861, 5.53], [6.284, 1.317, 8.212], [1.987, 0.342, 11.41], [1.239, 3.029, 9.779], [9.106, 9.017, 9.943], [4.358, 4.386, 11.973], [6.726, 10.414, 12.211], [8.574, 0.166, 7.483], [6.47, 8.841, 11.956], [7.752, 3.458, 8.048], [3.576, 8.357, 11.794], [6.924, 2.521, 9.137], [5.843, 3.891, 11.53], [7.345, 1.381, 11.909], [7.122, 0.737, 6.956], [2.515, 6.272, 5.853], [0.587, 4.054, 7.476], [2.665, 9.623, 12.302], [6.275, 2.544, 12.338], [3.417, 5.591, 9.868], [2.121, 0.061, 5.553], [1.067, 1.28, 5.888], [7.952, 6.253, 11.877], [4.037, 5.784, 5.376], [10.129, 0.573, 5.553], [1.166, 8.561, 9.646], [3.575, 5.255, 8.305], [0.416, 9.106, 6.978], [6.753, 5.156, 11.866], [7.108, 8.424, 6.557], [9.165, 5.619, 12.668], [5.492, 5.781, 6.19], [1.964, 9.177, 6.428], [6.514, 8.669, 10.356], [4.99, 8.51, 12.534], [1.657, 3.068, 8.193], [7.347, 8.009, 8.116], [1.319, 3.112, 11.4], [8.184, 6.606, 10.281], [6.373, 9.893, 6.397], [3.026, 6.841, 12.203], [1.817, 4.626, 11.81], [0.016, 8.951, 10.75], [0.985, 2.749, 5.179], [1.237, 5.369, 5.305], [7.735, 1.752, 10.35], [6.233, 7.219, 5.924], [6.572, 4.59, 5.864], [0.334, 4.105, 5.876], [7.446, 7.691, 12.556], [6.02, 8.97, 20.129], [2.371, 8.268, 23.001], [0.608, 3.335, 24.816], [4.12, 7.155, 23.288], [5.866, 5.748, 22.802], [8.888, 9.378, 19.663], [3.509, 4.663, 19.765], [7.624, 0.528, 24.753], [7.651, 2.848, 19.151], [4.116, 3.339, 24.814], [0.614, 0.526, 24.759], [4.114, 1.904, 23.289], [9.11, 7.532, 14.932], [0.62, 7.152, 23.294], [4.193, 8.08, 19.539], [7.612, 3.338, 24.812], [0.617, 4.558, 20.087], [8.064, 4.049, 20.653], [0.51, 6.975, 21.142], [9.324, 6.849, 19.028], [9.362, 4.487, 24.389], [3.694, 9.989, 19.9], [0.344, 3.244, 18.564], [2.358, 0.491, 22.804], [7.391, 7.747, 19.228], [0.24, 9.464, 17.735], [4.592, 4.814, 18.193], [2.362, 4.487, 24.389], [2.232, 5.818, 20.687], [5.864, 3.019, 22.994], [2.367, 0.772, 20.681], [4.112, 5.778, 24.755], [0.61, 1.901, 23.287], [4.126, 8.587, 24.816], [5.755, 0.455, 20.558], [2.148, 1.859, 18.802], [5.865, 4.488, 24.383], [7.62, 8.587, 24.814], [5.87, 8.271, 22.992], [0.344, 8.235, 19.354], [0.607, 1.798, 21.13], [9.363, 5.747, 22.808], [9.251, 5.58, 20.709], [3.269, 5.375, 16.663], [9.373, 9.74, 24.385], [9.374, 8.269, 23.0], [2.225, 7.34, 19.136], [9.434, 1.469, 18.994], [7.792, 6.968, 21.095], [0.625, 8.584, 24.821], [6.263, 3.916, 18.287], [8.849, 10.258, 17.604], [9.542, 0.472, 20.752], [7.615, 1.903, 23.283], [5.873, 9.737, 24.384], [5.507, 6.726, 18.668], [4.154, 1.661, 21.15], [5.867, 0.495, 22.802], [7.611, 5.78, 24.761], [7.62, 7.154, 23.288], [4.117, 0.528, 24.757], [2.361, 3.015, 23.004], [9.368, 0.494, 22.798], [2.356, 5.743, 22.806], [9.109, 3.873, 18.164], [0.056, 1.828, 16.6], [1.385, 4.34, 17.236], [5.776, 0.101, 15.96], [0.614, 5.776, 24.766], [2.371, 9.737, 24.389], [7.638, 1.362, 21.109], [9.362, 3.022, 22.996], [0.844, 9.805, 20.54], [9.803, 8.524, 15.156], [4.167, 7.789, 15.067], [3.006, 1.876, 17.734], [3.274, 8.542, 15.056], [9.435, 2.065, 15.973], [6.474, 1.12, 18.88], [2.036, 5.077, 16.37], [2.868, 0.946, 16.889], [5.065, 7.072, 15.11], [3.866, 7.087, 21.162], [0.313, 6.531, 13.515], [1.216, 10.438, 15.724], [0.596, 0.957, 13.99], [5.266, 9.925, 16.733], [4.674, 9.21, 17.443], [9.373, 9.691, 15.603], [1.497, 5.477, 15.319], [7.516, 8.87, 17.569], [9.459, 2.77, 14.875], [0.596, 8.471, 14.908], [8.364, 1.562, 16.418], [3.838, 2.792, 17.638]]}, "structure_after_r2SCAN": {"cell_angstrom": [10.5, 10.5, 30.0], "elements": "Si O Si O O O O O O Si O O Si O O O Si O O O Si O O O Si O O O O O Si O Si Si Si Si Si Si O O O O O Si Si O O O Si O O Si O Si Si O O Si O Si O O O O Si O O O O O Si O O O O Hf O O O O Hf O O Hf O Hf Hf O O O O O Hf O Hf O Hf O Hf Hf Hf O Hf O Hf O Hf O Hf O O Hf O O Hf O Hf O O O O O O Hf Hf Hf Hf O O O O Hf O O O O O O O O O Hf O O O C C C O C O C O O O Dy Dy O C O O O O O O O O", "tags": "11010110011110111000000011111010111100011100100100101001100110111001000112222112122212121111211211121212221122211211221112111221122222221111221211111111111111111111111", "positions_angstrom": [[10.009, 2.002, 13.331], [8.635, 1.363, 12.842], [9.562, 9.841, 6.466], [0.068, 8.024, 11.916], [8.583, 8.67, 5.858], [10.458, 3.035, 12.179], [2.298, 1.934, 11.85], [3.155, 3.699, 8.021], [9.185, 4.072, 5.761], [3.219, 5.427, 11.441], [2.699, 0.269, 9.92], [0.428, 10.565, 11.193], [7.837, 8.136, 9.63], [2.905, 9.26, 7.754], [3.707, 8.419, 10.184], [5.862, 3.503, 9.928], [2.619, 9.261, 9.312], [1.441, 1.63, 7.457], [7.373, 2.01, 5.941], [2.531, 6.176, 7.471], [7.741, 3.559, 6.392], [5.068, 5.57, 7.751], [2.299, 7.861, 5.53], [6.284, 1.317, 8.212], [2.007, 0.402, 11.393], [1.244, 3.051, 9.76], [9.107, 9.113, 9.894], [4.363, 4.431, 11.972], [6.662, 10.494, 12.226], [8.574, 0.166, 7.483], [6.464, 8.915, 11.95], [7.752, 3.458, 8.048], [3.572, 8.4, 11.794], [6.913, 2.531, 9.132], [5.856, 3.962, 11.513], [7.333, 1.435, 11.91], [7.122, 0.737, 6.956], [2.515, 6.272, 5.853], [0.587, 4.054, 7.476], [2.675, 9.681, 12.297], [6.325, 2.646, 12.351], [3.421, 5.617, 9.863], [2.121, 0.061, 5.553], [1.067, 1.28, 5.888], [7.949, 6.335, 11.863], [4.037, 5.784, 5.376], [10.129, 0.573, 5.553], [1.173, 8.627, 9.623], [3.575, 5.255, 8.305], [0.416, 9.106, 6.978], [6.723, 5.265, 11.805], [7.108, 8.424, 6.557], [9.147, 5.669, 12.647], [5.492, 5.781, 6.19], [1.964, 9.177, 6.428], [6.528, 8.764, 10.349], [4.992, 8.536, 12.523], [1.657, 3.068, 8.193], [7.347, 8.009, 8.116], [1.336, 3.161, 11.364], [8.207, 6.699, 10.28], [6.373, 9.893, 6.397], [3.011, 6.884, 12.192], [1.82, 4.67, 11.797], [0.013, 9.035, 10.703], [0.985, 2.749, 5.179], [1.237, 5.369, 5.305], [7.719, 1.769, 10.347], [6.233, 7.219, 5.924], [6.572, 4.59, 5.864], [0.334, 4.105, 5.876], [7.453, 7.774, 12.544], [6.114, 9.189, 19.884], [2.439, 8.49, 22.775], [0.676, 3.557, 24.59], [4.188, 7.376, 23.061], [5.934, 5.97, 22.576], [9.003, 9.555, 19.438], [3.627, 4.886, 19.556], [7.692, 0.75, 24.527], [7.723, 3.047, 18.89], [4.184, 3.561, 24.588], [0.682, 0.748, 24.532], [4.182, 2.125, 23.063], [9.248, 7.604, 14.824], [0.688, 7.374, 23.068], [4.275, 8.297, 19.318], [7.68, 3.559, 24.586], [0.696, 4.782, 19.859], [8.178, 4.246, 20.379], [0.594, 7.186, 20.926], [9.406, 7.039, 18.806], [9.43, 4.709, 24.163], [3.779, 10.196, 19.715], [0.423, 3.382, 18.409], [2.426, 0.713, 22.578], [7.455, 7.939, 18.989], [0.405, 9.615, 17.531], [4.678, 5.008, 17.962], [2.43, 4.708, 24.163], [2.327, 6.026, 20.455], [5.932, 3.241, 22.768], [2.438, 0.98, 20.458], [4.18, 6.0, 24.529], [0.678, 2.123, 23.061], [4.194, 8.808, 24.59], [5.797, 0.669, 20.344], [2.241, 2.036, 18.579], [5.933, 4.71, 24.157], [7.688, 8.809, 24.588], [5.938, 8.493, 22.766], [0.432, 8.423, 19.164], [0.664, 2.021, 20.87], [9.431, 5.969, 22.582], [9.336, 5.797, 20.491], [3.321, 5.528, 16.446], [9.441, 9.961, 24.159], [9.442, 8.491, 22.774], [2.318, 7.534, 18.919], [9.492, 1.626, 18.774], [7.865, 7.171, 20.864], [0.693, 8.806, 24.595], [6.379, 4.18, 18.043], [9.011, 10.41, 17.382], [9.606, 0.659, 20.534], [7.683, 2.125, 23.057], [5.941, 9.958, 24.158], [5.567, 6.945, 18.434], [4.203, 1.885, 20.938], [5.935, 0.716, 22.576], [7.679, 6.002, 24.535], [7.688, 7.376, 23.062], [4.185, 0.75, 24.531], [2.429, 3.237, 22.778], [9.436, 0.716, 22.571], [2.424, 5.965, 22.58], [9.22, 3.992, 17.872], [0.116, 1.839, 16.427], [1.509, 4.396, 17.049], [5.85, 0.4, 15.762], [0.682, 5.998, 24.54], [2.439, 9.959, 24.163], [7.709, 1.556, 20.878], [9.43, 3.243, 22.77], [0.921, 10.011, 20.335], [9.956, 8.597, 15.006], [4.347, 7.828, 15.057], [3.109, 2.07, 17.514], [3.422, 8.543, 15.03], [9.509, 2.148, 15.815], [6.443, 1.399, 18.685], [2.108, 5.152, 16.167], [2.964, 1.156, 16.656], [5.275, 7.146, 15.107], [3.946, 7.313, 20.943], [0.359, 6.567, 13.403], [1.353, 10.524, 15.547], [0.655, 1.029, 13.838], [5.348, 10.222, 16.54], [4.77, 9.496, 17.256], [9.536, 9.782, 15.413], [1.54, 5.496, 15.112], [7.615, 9.085, 17.357], [9.556, 2.871, 14.734], [0.743, 8.524, 14.757], [8.417, 1.676, 16.242], [3.952, 2.981, 17.451]]}, "notes_on_the_results": {"known_limit": "Where our DFT code holds a lanthanide's 4f shell in the core, it uses pslibrary's PAW files with an added f projector. That projector was set by agreement with VASP, so a repeat in VASP isn't wholly independent. "}, "run_times": ["melt and quench of 2 cells with the learned potential PET-MAD, 64 runs (167 atoms): 2,157 to 5,094 s each on 4 vCPUs (AMD EPYC, Intel Xeon).", "r²SCAN relaxation in our DFT code, 122 runs (167 atoms): 182 to 1,385 s each on 16 vCPUs (AMD EPYC, Intel Xeon).", "HSE06 single point in our DFT code, 4 runs (167 atoms): 470 to 719 s each on 16 vCPUs (AMD EPYC).", "r²SCAN relaxation in our DFT code (167 atoms): 643 s on 16 vCPUs (AMD EPYC)."]}